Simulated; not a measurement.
{"title": "Ga (adatom) + Si (top layer) → Ga (top layer) + Si (adatom), on Si₀.₇₅Ge₀.₂₅(001)-2×1, strained to the lattice of Si (−1.0%), with its path", "sort": "an adatom's exchange into the top layer", "process": "epitaxy on Si₀.₇₅Ge₀.₂₅ from the vapour, or its doping, pretreatment or contamination", "equation": "Ga (adatom) + Si (top layer) → Ga (top layer) + Si (adatom)", "surface": "Si₀.₇₅Ge₀.₂₅(001)-2×1, strained to the lattice of Si (−1.0%): rows of dimers, eight to a cell. It is clean. Before the step it holds one adatom, in the lowest place that was found outside the top layer. The displaced atom ends wherever the lowest path that was found leaves it, which needn't be its own lowest place.", "series": [{"series": "an adatom's exchange into the top layer, as the crystal changes (dopant: Ga; face: (001)-2×1; cover: none; strain: that of growth on Si)", "what_changes": "the crystal", "here": "Si₀.₇₅Ge₀.₂₅"}, {"series": "an adatom's exchange into the top layer, as the dopant changes (crystal: Si₀.₇₅Ge₀.₂₅; face: (001)-2×1; cover: none; strain: that of growth on Si)", "what_changes": "the dopant", "here": "Ga"}], "method": {"slab": "The slab has 7 atomic layers, and was built, before its strain, at the weighted mean of the r²SCAN+rVV10 lattice constants of Si and Ge. Its atoms are in one fixed random arrangement, apart from the site's, and other arrangements would give other values. Its lowest two layers are held, as is the underside's ending of H. The top's reconstruction and cover were chosen, and weren't tested against others. For this record DFT relaxed all but the 64 held atoms of the slab's 145 (GaGe₂₇Si₈₅H₃₂), in a periodic cell of 15.37 by 15.37 Å at 90° (2.36 nm²) that is 22.5 Å high.", "dft": "Plane-wave PAW DFT in our DFT code, with a cutoff of 510 eV (around which the plane waves fade out), the single k-point (0.25, 0.25), Gaussian smearing of 0.02 eV and a dipole correction. Structures were converged on r²SCAN+rVV10's own forces, to 0.03 eV/Å unless a doubt says otherwise, by our optimiser, in which a learned potential only chooses the next point. Each energy is then a single point with a search for lower electronic states, magnetic ones included. The values in HSE06-D3(BJ), rev-vdW-DF2 and RPBE are such single points on r²SCAN+rVV10's structures, and not those methods' own minima or saddles. RPBE has no dispersion term, so can put a state that dispersion binds, as it does a large adsorbed molecule, far too high.", "search": "Paths were searched with the potential PET-MAD (PET-MAD-S 1.6, learned from r²SCAN without spin), with D3(BJ) added. It relaxed 28 chains of images to 7 given ends, and found 28 paths, repeats included. 6 of the lowest paths were then tried in DFT. The record gives one that runs downhill from the gas if there is one, and otherwise the lowest, preferring those without side reactions. Each saddle has a negative curvature in DFT, and was followed down on both sides. A lower path, or another reaction altogether, may exist. For the product, DFT also began from a like step's form, with this step's elements put in and relaxed on a learned potential.", "zero_point_terms": "They are harmonic, from the vibrations of 6 atoms at and around the reacting bonds, with all the others held. Each is for r²SCAN+rVV10's own states, and needn't suit a method whose value is between others.", "warnings": "The optimiser's points go through the program's interface for dynamics, which can warn of a trajectory's energy whenever the search jumps to an unrelated structure. A real change of electronic state at a given structure shows against its single point, and is then listed as a doubt."}, "known_errors": ["This sort of step hasn't been checked against measurements. Where 17 of our saddles' energies from the gas were set against experiments, mostly for small molecules on silicon and metals, r²SCAN+rVV10 was off by 0.38 eV on average (70% of their mean size), and too low in 16. On the same structures the error was 0.30 eV (55%) in rev-vdW-DF2, 0.28 eV (51%) in RPBE.", "In 94 random steps of this kind, a second search with two to four times the tries found a path more than 0.1 eV lower, or one with no barrier, in 6, where barriers averaged 1.0 eV. Six slower ones hadn't ended, and neither search can find a mechanism that wasn't among its routes.", "On our structures, mostly of non-metals, VASP's single points repeated 133 of r²SCAN+rVV10's barriers to 0.008 eV on average (1% of their mean size), and 159 reaction energies to 0.012 eV (1%). A finer k-mesh moved such values by under 0.01 eV on average (under 1%), and by 0.17 eV at most.", "Energies are electronic ones, extrapolated to no smearing, with no zero-point, thermal or entropy terms and no spin–orbit coupling. They hold for this slab and coverage, and the slab's size wasn't varied for this case."], "doubts": ["Some of these results are doubtful; see the notes after them."], "reacting_bonds": {"site_and_mechanism": "the Ga adatom takes a top Si atom's place, and pushes it out onto the surface"}, "outcome": "5 saddles were found on the path.", "values": [{"quantity": "barrier", "definition": "The energy of saddle 5 less that of the surface before the step. It's the path's largest rise from a minimum to a later saddle.", "eV": {"r²SCAN+rVV10": 1.45, "HSE06-D3(BJ)": 1.41, "rev-vdW-DF2": 1.39, "RPBE": 1.5}, "agreement": "The slab's 3 methods with dispersion span 0.06 eV, or 4% of r²SCAN+rVV10's value.", "zero_point_term_to_add_eV": {"r²SCAN+rVV10": -0.02}}, {"quantity": "reverse barrier", "definition": "The energy of saddle 5 less that of the path's end. It's the largest such rise on the way back from the path's end.", "eV": {"r²SCAN+rVV10": 0.89, "HSE06-D3(BJ)": 0.82, "rev-vdW-DF2": 0.75, "RPBE": 0.81}, "agreement": "The slab's 3 methods with dispersion span 0.14 eV, or 16% of r²SCAN+rVV10's value.", "zero_point_term_to_add_eV": {"r²SCAN+rVV10": -0.02}}, {"quantity": "reaction energy", "definition": "The energy of the path's end less that of the surface before the step. It's negative where the step releases energy. The product is the minimum in which this path ends, and may not be the lowest.", "eV": {"r²SCAN+rVV10": 0.56, "HSE06-D3(BJ)": 0.59, "rev-vdW-DF2": 0.64, "RPBE": 0.69}, "agreement": "The slab's 3 methods with dispersion agree on the sign, and span 0.08 eV, or 14% of r²SCAN+rVV10's value. RPBE, without dispersion, has the same sign as r²SCAN+rVV10.", "zero_point_term_to_add_eV": {"r²SCAN+rVV10": 0.0}}, {"quantity": "reaction energy to the lowest product found", "definition": "The same equation's energy, to the lowest product found, which DFT relaxed from a form that this or a like step had reached. This case's series take this value. In it Si4 is bonded to Si15, Si3 and Si31; Ga145 is bonded to Si20, Ge32 and Si3.", "eV": {"r²SCAN+rVV10": 0.09, "HSE06-D3(BJ)": 0.13, "rev-vdW-DF2": 0.27, "RPBE": 0.31}, "agreement": "The slab's 3 methods with dispersion agree on the sign, and span 0.18 eV. RPBE, without dispersion, has the same sign as r²SCAN+rVV10."}], "rate_constants": {"about": "log₁₀ of rates in s⁻¹ over one saddle at one site, by harmonic transition-state theory. Each takes its method's energies, and r²SCAN+rVV10's quantum vibrations of the atoms that the zero-point terms cover, with those under 50 cm⁻¹ raised to that. The spread is that of the methods with dispersion. It isn't the whole error, since tunnelling, other paths, anharmonic motion and the other atoms' entropy are left out. None is given where a barrier is too low for the theory, or from a molecule that the method binds by under 3kT. They haven't been checked against measurements, and aren't rates of growth or etching.", "tables": [{"of": "From the surface before the step over saddle 5.", "rates": [{"celsius": 400, "log10_per_second": {"r²SCAN+rVV10": 1.9, "HSE06-D3(BJ)": 2.2, "rev-vdW-DF2": 2.4, "RPBE": 1.5}, "spread_in_decades": 0.5}, {"celsius": 600, "log10_per_second": {"r²SCAN+rVV10": 4.4, "HSE06-D3(BJ)": 4.6, "rev-vdW-DF2": 4.7, "RPBE": 4.1}, "spread_in_decades": 0.3}, {"celsius": 800, "log10_per_second": {"r²SCAN+rVV10": 5.9, "HSE06-D3(BJ)": 6.1, "rev-vdW-DF2": 6.2, "RPBE": 5.7}, "spread_in_decades": 0.3}, {"celsius": 1000, "log10_per_second": {"r²SCAN+rVV10": 7.0, "HSE06-D3(BJ)": 7.2, "rev-vdW-DF2": 7.3, "RPBE": 6.8}, "spread_in_decades": 0.3}]}, {"of": "Backwards from the path's end over saddle 5.", "rates": [{"celsius": 400, "log10_per_second": {"r²SCAN+rVV10": 6.2, "HSE06-D3(BJ)": 6.7, "rev-vdW-DF2": 7.3, "RPBE": 6.8}, "spread_in_decades": 1.1}, {"celsius": 600, "log10_per_second": {"r²SCAN+rVV10": 7.7, "HSE06-D3(BJ)": 8.1, "rev-vdW-DF2": 8.6, "RPBE": 8.2}, "spread_in_decades": 0.9}, {"celsius": 800, "log10_per_second": {"r²SCAN+rVV10": 8.7, "HSE06-D3(BJ)": 9.0, "rev-vdW-DF2": 9.4, "RPBE": 9.1}, "spread_in_decades": 0.7}, {"celsius": 1000, "log10_per_second": {"r²SCAN+rVV10": 9.3, "HSE06-D3(BJ)": 9.6, "rev-vdW-DF2": 9.9, "RPBE": 9.7}, "spread_in_decades": 0.6}]}]}, "notes": ["HSE06-D3(BJ)'s values are less sure, since the program warned of the surface before the step, saddle 1, saddle 2, saddle 3, saddle 4, saddle 5 and the path's end (dispersion reference change).", "rev-vdW-DF2's values are less sure, since the program warned of saddle 3 (unconfirmed state).", "RPBE's values are less sure, since the program warned of saddle 3 (unconfirmed state)."], "states": {"about": "All of these are r²SCAN+rVV10's, unless a key names another method. An atom's number is its place in the cell, and a bonded neighbour is any atom within about 1.3 times the sum of the covalent radii, which at a saddle can be a mere contact. Energies count from the surface before the step, with any arriving gas far away. An imaginary wavenumber is from DFT's curvature along a direction that the optimiser's model gave, so its size is a lower limit. Bader's charges are left out where their basins were doubtful, and on a slab with covalent bonds between like atoms, where their signs can mislead. Löwdin's are on another scale, and are too positive by the electrons that their orbitals miss, as their mean shows. Atoms' moments are Hirshfeld's. A slab's gap and edges are those of the whole thin slab at its k-points, surface states and underside included, so they aren't the material's own. Those points omit Γ, so they can overstate even the slab's gap, and serve only to compare states. The dipole is the whole cell's, and is positive where its positive end is on top.", "in_order": [{"state": "the surface before the step", "is": "a minimum", "energy_eV": 0.0, "bonded_neighbours_Å": {"Si4": "Si3 2.38, Si20 2.38, Ge32 2.40, Ga145 2.48", "Ga145": "Si8 2.46, Si4 2.48, Si20 2.80"}, "loewdin_charges_e": {"Si4": 0.07, "Ga145": 0.19, "mean of all atoms": 0.04}, "moments_muB": {"cell": 1.0, "Si3": 0.56}, "gap_eV": {"r²SCAN+rVV10": 0.55, "HSE06-D3(BJ)": 0.9}, "band_edges_from_the_vacuum_eV": {"r²SCAN+rVV10": {"highest_filled": -5.05, "lowest_empty": -4.49}, "HSE06-D3(BJ)": {"highest_filled": -5.15, "lowest_empty": -4.25}}, "dipole_e_Å": -0.11}, {"state": "the path's start", "is": "a minimum", "energy_eV": 0.0}, {"state": "saddle 1", "is": "a saddle", "energy_eV": 0.1, "imaginary_wavenumber_per_cm": 136, "bonded_neighbours_Å": {"Si4": "Si20 2.37, Si3 2.38, Ge32 2.40, Ga145 2.47", "Ga145": "Si8 2.45, Si4 2.47, Si20 2.79"}, "loewdin_charges_e": {"Si4": 0.06, "Ga145": 0.19, "mean of all atoms": 0.04}, "moments_muB": {"cell": 1.0, "Si3": 0.55, "Si16": 0.37, "Si15": -0.34}, "gap_eV": {"r²SCAN+rVV10": 0.5, "HSE06-D3(BJ)": 0.82}, "dipole_e_Å": -0.08}, {"state": "intermediate 1", "is": "a minimum", "energy_eV": 0.06}, {"state": "saddle 2", "is": "a saddle", "energy_eV": 0.75, "imaginary_wavenumber_per_cm": 69, "bonded_neighbours_Å": {"Si4": "Si20 2.36, Si3 2.49, Ge32 2.40, Ga145 2.47", "Ga145": "Si4 2.47, Si3 2.73"}, "loewdin_charges_e": {"Si4": -0.02, "Ga145": 0.12, "mean of all atoms": 0.04}, "moments_muB": {"cell": 1.0, "Si3": 0.39, "Ga145": 0.11}, "gap_eV": {"r²SCAN+rVV10": 0.45, "HSE06-D3(BJ)": 0.72}, "dipole_e_Å": -0.12, "other_bonds_since_the_reactants": "Si3–Ga145 formed, and Si8–Ga145 and Si20–Ga145 parted"}, {"state": "intermediate 2", "is": "a minimum", "energy_eV": 0.62, "other_bonds_since_the_reactants": "Si3–Ga145 formed, and Si8–Ga145 and Si20–Ga145 parted"}, {"state": "saddle 3", "is": "a saddle", "energy_eV": 0.65, "imaginary_wavenumber_per_cm": 80, "bonded_neighbours_Å": {"Si4": "Si20 2.35, Si3 2.54, Ge32 2.41, Ga145 2.53", "Ga145": "Si3 2.51, Si4 2.53"}, "loewdin_charges_e": {"Si4": 0.01, "Ga145": 0.1, "mean of all atoms": 0.04}, "moments_muB": {"cell": 1.0, "Si16": 0.38, "Si15": -0.28, "Si3": 0.19, "Si4": 0.18}, "gap_eV": {"r²SCAN+rVV10": 0.38, "HSE06-D3(BJ)": 0.68}, "dipole_e_Å": -0.12, "other_bonds_since_the_reactants": "Si3–Ga145 formed, and Si8–Ga145 and Si20–Ga145 parted"}, {"state": "intermediate 3", "is": "a minimum", "energy_eV": 0.5, "other_bonds_since_the_reactants": "Si3–Ga145 formed, and Si8–Ga145 and Si20–Ga145 parted"}, {"state": "saddle 4", "is": "a saddle", "energy_eV": 1.33, "imaginary_wavenumber_per_cm": 163, "bonded_neighbours_Å": {"Si4": "Si20 2.35, Ga145 2.47, Ge32 2.47", "Ga145": "Si3 2.35, Si4 2.47, Ge7 2.73, Ge19 2.93"}, "loewdin_charges_e": {"Si4": 0.0, "Ga145": 0.1, "mean of all atoms": 0.04}, "moments_muB": {"cell": 1.0, "Si3": 0.41, "Ga145": 0.12}, "gap_eV": {"r²SCAN+rVV10": 0.27, "HSE06-D3(BJ)": 0.5}, "dipole_e_Å": -0.2, "other_bonds_since_the_reactants": "Si3–Ga145, Ge7–Ga145 and Ge19–Ga145 formed, and Si3–Si4, Si8–Ga145 and Si20–Ga145 parted"}, {"state": "intermediate 4", "is": "a minimum", "energy_eV": 0.9, "other_bonds_since_the_reactants": "Si3–Ga145 and Ge32–Ga145 formed, and Si3–Si4 and Si8–Ga145 parted"}, {"state": "saddle 5", "is": "a saddle", "energy_eV": 1.45, "imaginary_wavenumber_per_cm": 56, "bonded_neighbours_Å": {"Si4": "Ga145 2.31, Si20 2.39", "Ga145": "Si4 2.31, Si3 2.40, Si20 2.80, Ge32 2.50"}, "loewdin_charges_e": {"Si4": 0.12, "Ga145": -0.02, "mean of all atoms": 0.04}, "moments_muB": {"cell": 1.0, "Si3": 0.57}, "gap_eV": {"r²SCAN+rVV10": 0.38, "HSE06-D3(BJ)": 0.7}, "dipole_e_Å": -0.24, "other_bonds_since_the_reactants": "Si3–Ga145 and Ge32–Ga145 formed, and Si3–Si4, Si4–Ge32 and Si8–Ga145 parted"}, {"state": "the path's end", "is": "a minimum", "energy_eV": 0.56, "bonded_neighbours_Å": {"Si4": "Si8 2.35, Si20 2.47, Ga145 2.39", "Ga145": "Si4 2.39, Si3 2.42, Si20 2.53, Ge32 2.44"}, "loewdin_charges_e": {"Si4": 0.1, "Ga145": -0.07, "mean of all atoms": 0.04}, "moments_muB": {"cell": 1.0, "Si4": 0.47}, "gap_eV": {"r²SCAN+rVV10": 0.61, "HSE06-D3(BJ)": 0.97}, "dipole_e_Å": -0.22, "other_bonds_since_the_reactants": "Si3–Ga145, Si4–Si8 and Ge32–Ga145 formed, and Si3–Si4, Si4–Ge32 and Si8–Ga145 parted"}]}, "structures": {"about": "Positions in Å of the reacting groups and the atoms that hold them, with the vacuum along +z. The slab is periodic in its plane, so two bonded atoms may be printed a cell apart. The minima and saddles are r²SCAN+rVV10's.", "the path's start": "Si3 8.35 -0.02 15.02; Si4 10.73 0.09 15.03; Ge7 8.28 3.80 15.70; Si8 10.73 3.82 15.00; Ge19 7.74 2.04 14.01; Si20 11.38 1.96 13.70; Ge32 11.48 -1.90 13.93; Ga145 11.38 1.98 16.50", "saddle 1": "Si3 8.38 0.02 15.04; Si4 10.76 0.11 15.04; Ge7 8.28 3.80 15.70; Si8 10.73 3.83 15.00; Ge19 7.75 2.05 14.00; Si20 11.38 1.96 13.70; Ge32 11.49 -1.89 13.93; Ga145 11.39 2.01 16.49", "saddle 2": "Si3 8.56 0.05 15.04; Si4 11.04 -0.04 15.21; Ge7 8.27 3.82 15.68; Si8 10.58 3.79 14.81; Ge19 7.77 2.03 13.99; Si20 11.45 1.85 13.85; Ge32 11.48 -2.01 13.91; Ga145 9.99 1.42 16.91", "saddle 3": "Si3 8.35 0.00 15.18; Si4 10.89 0.09 15.25; Ge7 8.32 3.75 15.64; Si8 10.57 3.86 14.70; Ge19 7.79 1.96 13.97; Si20 11.45 1.89 13.84; Ge32 11.46 -1.86 13.95; Ga145 9.51 0.96 17.18", "saddle 4": "Si3 7.57 -0.07 15.24; Si4 11.53 0.29 15.49; Ge7 8.45 3.62 15.57; Si8 10.66 3.89 14.65; Ge19 7.80 1.89 13.86; Si20 11.51 1.91 13.80; Ge32 11.42 -1.70 14.04; Ga145 9.33 1.12 16.24", "saddle 5": "Si3 8.09 -0.12 15.13; Si4 12.27 1.28 15.97; Ge7 8.32 3.79 15.67; Si8 10.55 3.99 14.70; Ge19 7.77 1.96 14.03; Si20 11.50 2.04 13.84; Ge32 11.44 -1.83 13.94; Ga145 10.47 -0.05 15.40", "the path's end": "Si3 8.41 0.03 14.71; Si4 11.81 2.04 16.17; Ge7 8.29 3.88 15.69; Si8 10.74 3.83 15.09; Ge19 7.65 2.11 14.05; Si20 11.49 2.08 13.72; Ge32 11.53 -1.87 13.97; Ga145 10.78 0.13 15.16"}, "notes_on_the_results": {"doubts": ["In at least one state a bare dimer is flat, with opposed spins, where the clean face's are buckled. ", "The program warned of the lowest product in HSE06-D3(BJ) (dispersion reference change)."]}, "run_times": ["relaxations with the learned potential PET-MAD and D3(BJ), 5 runs (145 atoms): 63 to 648 s each on 8 vCPUs (AMD EPYC).", "r²SCAN+rVV10 relaxation in our DFT code, with the learned potential PET-MAD choosing the steps, 11 runs (145 atoms): 276 to 860 s each on 16 vCPUs (AMD EPYC, AMD EPYC 9755, Intel Xeon).", "r²SCAN+rVV10 single point in our DFT code, with a search for lower electronic states, 22 runs (145 atoms): 146 to 1,045 s each on 16 vCPUs (AMD EPYC, AMD EPYC 9755, Intel Xeon).", "search for the step's paths with the learned potential PET-MAD and D3(BJ) (145 atoms): 2,823 s on 16 vCPUs (Intel Xeon).", "r²SCAN+rVV10 search for saddles and their ends in our DFT code, with the learned potential PET-MAD choosing the steps (145 atoms): 29,515 s on 16 vCPUs (AMD EPYC).", "rev-vdW-DF2 single point in our DFT code, with a search for lower electronic states, 2 runs (145 atoms): 175 to 242 s each on 16 vCPUs (AMD EPYC, AMD EPYC 9755).", "RPBE single point in our DFT code, with a search for lower electronic states, 2 runs (145 atoms): 174 to 211 s each on 16 vCPUs (AMD EPYC 9755, Intel Xeon).", "HSE06-D3(BJ) single point in our DFT code, with a search for lower electronic states, 2 runs (145 atoms): 23 to 24 s each on one H100.", "rev-vdW-DF2 single points on 6 structures in our DFT code, with a search for lower electronic states (145 atoms): 1,301 s on 16 vCPUs (AMD EPYC).", "RPBE single points on 6 structures in our DFT code, with a search for lower electronic states (145 atoms): 1,422 s on 16 vCPUs (Intel Xeon 6975P-C).", "HSE06-D3(BJ) single points on 6 structures in our DFT code, with a search for lower electronic states (145 atoms): 173 s on one H100.", "r²SCAN+rVV10 force constants by finite differences in our DFT code, 7 runs (145 atoms): 1,263 to 2,070 s each on 16 vCPUs (AMD EPYC, AMD EPYC 9755, Intel Xeon)."]}